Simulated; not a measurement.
{"formula": "Li2B4O7", "space_group": "I4_1cd", "property": "the electronic and static permittivities, Born charges and optical vibrations at Γ", "method": {"name": "the dielectric response, starting from the crystal as relaxed in B3LYP", "program": "our DFT code", "run_in": "B3LYP", "as_run": ["Our DFT code calculated the response to a field and the vibrations at Γ by perturbation theory in B3LYP, for the relaxed crystal. The force constants come from a coarser k-mesh than usual, and are corrected by the change that r²SCAN shows between the two."], "by_quantity": ["birefringence: B3LYP, of the electrons alone, at long wavelengths; in size", "refractive index: B3LYP, of the electrons alone, at long wavelengths"], "in_general": "Perturbation theory gives the electronic permittivity and, except in most magnets, the Born charges. Where it can't take the ground state's functional, another stands in. Harmonic vibrations give the ions' part. Against measurements, r²SCAN's electronic permittivity was typically 5% off (HSE06's 2%), at worst 31% high or 66% low, and the top frequency 3%. Across 120 crystals, r²SCAN's static permittivity was typically 4% off below 20, and 21% above. Our DFT code gives the electrons' response and force constants. A repeat uses VASP. Our own scripts take slopes where runs give only forces or Berry phases, impose symmetry and sum rules, find the modes, and apply Gonze and Lee's formulas."}, "notes": ["Our DFT code calculated the response to a field and the vibrations at Γ by perturbation theory in B3LYP, for the relaxed crystal. The force constants come from a coarser k-mesh than usual, and are corrected by the change that r²SCAN shows between the two."], "structure": {"cell": {"a": 9.519, "c": 10.95}, "sites": [["Li", "16b", 0.1734, 0.185, 0], ["B", "16b", 0.0454, 0.1143, 0.7555], ["B", "16b", 0.0765, 0.3307, 0.622], ["O", "8a", 0, 0, 0.1813], ["O", "16b", 0.0651, 0.3472, 0.1009], ["O", "16b", 0.0779, 0.1731, 0.3237], ["O", "16b", 0.1242, 0.2229, 0.6915]], "relaxed_in": "B3LYP", "starting_structure": "a measured one from the Crystallography Open Database"}, "values": {"electronic_permittivity": 2.38, "static_permittivity": 5.4, "refractive_index": 1.542, "birefringence": 0.05, "lowest_optical_vibration_at_Γ_in_cm⁻¹": 92, "highest_vibration_at_Γ_without_the_longitudinal_shift_in_cm⁻¹": 1497, "highest_vibration_at_Γ_with_the_longitudinal_shift_in_cm⁻¹": 1497}, "notes_on_the_results": {"notes": ["Electronic permittivity ε∞, with the ions held: 2.43 in the plane of a and b and 2.28 along c, with a mean of 2.38. Well below the gap and above the vibrations, the mean gives a refractive index of 1.542, and the birefringence is 0.050, with the lower index for a field along c.", "Born charges in e, as means over directions, with their range over an element's sites: Li +1.09, B +2.05 to +2.38, O −1.62 to −1.55.", "Static permittivity, with the ions free and the cell held: 5.42 in the plane of a and b and 5.33 along c, with a mean of 5.39. Of the 3.01 that the ions add to the mean, 0.45 comes from the vibration at 415 cm⁻¹ (kinetic energy 69% Li and 26% O) and 0.38 from that at 256 cm⁻¹ (55% Li and 37% O). The lowest vibration that adds 0.1 or more is at 136 cm⁻¹ (77% O and 20% B), and adds 0.11. The polar vibrations' mean frequency, weighted by what each adds and taken over inverse squares, is 315 cm⁻¹.", "Optical vibrations at Γ, without the longitudinal shift, run from 92 to 1497 cm⁻¹, and number 153. The lowest one's kinetic energy is 69% O and 29% B, and the highest one's 68% B and 32% O. With the field that a long polar wave brings, the polar vibrations reach 1479 cm⁻¹ at most, so the highest frequency is still the 1497 of one that isn't polar."]}, "run_times": {"this_calculation": ["Our DFT code, B3LYP DFPT Γ-point phonons with their ground state (52 atoms, 2×2×2 k-mesh): 72 min on 16 vCPUs (Intel Xeon).", "Our DFT code, r²SCAN DFPT Γ-point phonons with their ground state, 2 runs (52 atoms): 9.8 min (3×3×3 k-mesh) and 10 min (2×2×2 k-mesh) on 16 vCPUs.", "Our DFT code, B3LYP single point (52 atoms, 2×2×2 k-mesh): 49 s on 16 vCPUs (AMD EPYC).", "Our DFT code, B3LYP DFPT permittivity and Born charges with their ground state (52 atoms, 2×2×2 k-mesh): 6.8 min on 16 vCPUs (Intel Xeon).", "Together these used 27 vCPU-hours."]}}